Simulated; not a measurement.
{"formula": "Mg3Te2Se", "space_group": "Cc", "property": "Seebeck coefficient against doping and temperature", "of": {"carriers": "electrons"}, "method": {"name": "Boltzmann equation at a constant relaxation time, on HSE06's bands with spin–orbit coupling, as our own script fitted them to its levels and r²SCAN's", "program": "The DFT code and BoltzTraP2 26.3.1"}, "notes": ["BoltzTraP2 interpolated the bands from 158 k-points that symmetry leaves distinct, and misses further points near the edges by about 1 meV.", "Each mass is that of one parabolic band with as many electrons and the same conductivity or Seebeck coefficient.", "The values without an axis are for grains of all orientations side by side. In so low a symmetry the axes are the conductivity's principal ones, which are found anew at each doping and temperature.", "While one sign of carrier conducts, the coefficient depends on how the relaxation time changes with energy, and not on its length. The second set of values has scattering in proportion to the density of states, which in doped crystals missed measurements by more, nearly always falling short, and sometimes had the wrong sign.", "Doping only moves the Fermi level in the static crystal's bands, which is crude at 10²¹ per cm³. Phonon drag and polarons are left out, and whether the crystal can be so doped or so heated isn't calculated.", "The remaining notes are on the crystal's structure and ground state.", "The gap in r²SCAN+rVV10 is typically 20 to 30% too narrow, by our tests.", "With spin–orbit coupling a gap in r²SCAN+rVV10 is usually too narrow, so it needn't be nearer the real one than the gap without."], "caution": "Some of these results are doubtful; see the notes after them.", "structure": {"cell": {"a": 7.672, "b": 13.301, "c": 7.658, "beta": 109.33}, "sites": [["Mg", "4a", 0, 0.0735, 0], ["Mg", "4a", 0.0055, 0.239, 0.5225], ["Mg", "4a", 0.0302, 0.416, 0.023], ["Te", "4a", 0.3851, 0.0843, 0.1393], ["Te", "4a", 0.3874, 0.254, 0.6392], ["Se", "4a", 0.3868, 0.4202, 0.1406]], "relaxed_in": "r²SCAN+rVV10", "starting_structure": "a calculated one from the Alexandria database"}, "values": {"net_doping_per_cm3": [1e+18, 1e+19, 1e+20, 1e+21], "seebeck_coefficient_microvolt_per_K": {"300 K": [-282, -113, -52, null], "600 K": [-378, -195, -102, null], "900 K": [-458, -270, -147, null]}, "seebeck_coefficient_with_scattering_by_density_of_states_microvolt_per_K": {"300 K": [-233, -76, 25, null], "600 K": [-318, -135, 3, null], "900 K": [-371, -180, -25, null]}, "seebeck_coefficient_by_axis_microvolt_per_K": {"best conducting": {"300 K": [-281, -111, -53, null], "600 K": [-377, -194, -103, null], "900 K": [-458, -272, -145, null]}, "second": {"300 K": [-282, -113, -52, null], "600 K": [-380, -197, -103, null], "900 K": [-459, -272, -151, null]}, "third": {"300 K": [-284, -114, -50, null], "600 K": [-378, -193, -99, null], "900 K": [-455, -268, -146, null]}}, "conductivity_over_relaxation_time_1e18_per_ohm_m_s": {"300 K": [0.14, 1.4, 11, null], "600 K": [0.13, 1.3, 11, null], "900 K": [0.12, 1.2, 10, null]}, "conductivity_over_relaxation_time_by_axis_1e18_per_ohm_m_s": {"best conducting": {"300 K": [0.15, 1.4, 12, null], "600 K": [0.14, 1.3, 11, null], "900 K": [0.12, 1.2, 11, null]}, "second": {"300 K": [0.14, 1.4, 11, null], "600 K": [0.13, 1.3, 11, null], "900 K": [0.12, 1.2, 10, null]}, "third": {"300 K": [0.14, 1.4, 11, null], "600 K": [0.13, 1.3, 10, null], "900 K": [0.12, 1.2, 9.9, null]}}, "fermi_level_above_the_conduction_band_bottom_eV": {"300 K": [-0.02, 0.08, 0.33, null], "600 K": [-0.09, 0.05, 0.3, null], "900 K": [-0.2, 0.0, 0.26, null]}, "conductivity_mass_in_electron_masses": {"300 K": [0.2, 0.21, 0.25, null], "600 K": [0.21, 0.22, 0.26, null], "900 K": [0.23, 0.23, 0.27, null]}, "seebeck_mass_in_electron_masses": {"300 K": [0.19, 0.19, 0.38, null], "600 K": [0.2, 0.21, 0.39, null], "900 K": [0.25, 0.27, 0.43, null]}, "highest_power_factor_over_relaxation_time_1e10_W_per_m_K2_s": {"300 K": 5.4, "600 K": 18, "900 K": 31}, "doping_at_that_power_factor_per_cm3": {"300 K": 3e+20, "600 K": 3e+20, "900 K": 3e+20}, "seebeck_coefficient_at_that_power_factor_microvolt_per_K": {"300 K": -44, "600 K": -77, "900 K": -103}, "with_a_coefficient_of_at_least_100_microvolt_per_K": {"highest_power_factor_over_relaxation_time_1e10_W_per_m_K2_s": {"300 K": 1.8, "600 K": 12}, "doping_at_that_power_factor_per_cm3": {"300 K": 7e+18, "600 K": 1e+20}, "seebeck_coefficient_at_that_power_factor_microvolt_per_K": {"300 K": -132, "600 K": -100}}, "gap_of_these_bands_eV": 2.98}, "ground_state": {"method": "r²SCAN+rVV10", "program": "dft", "energy_above_hull_meV_per_atom": 18, "magnetic_order": "none"}, "notes_on_the_results": {"notes": ["The bands are r²SCAN's, corrected by a fit to HSE06's own levels at 38 k-points. Near the edges the fit misses a point that is left out of it by about 4 meV, on average.", "The bands have a gap of 2.98 eV, against a gap of 2.81 eV in r²SCAN with spin–orbit coupling.", "Within 0.3 eV of their bottom, the conduction bands have minima at Γ (one valley).", "A null Seebeck coefficient at one doping is where the Fermi level would lie over 0.5 eV beyond the gap, which wasn't calculated.", "The highest power factor is sought among the dopings of 10¹⁷ to 10²¹ per cm³ that give the coefficient the carriers' own sign, and leave the Fermi level within 0.5 eV of the gap. At 300 and 600 K its coefficient is under 100 μV/K in size, so the carriers' own conduction of heat would leave a poor thermoelectric."], "on_the_method": {"known_error": "In our only tests with gaps over 1 eV in r²SCAN, on three oxides and TiCoSb, whose gaps reach 2.2 eV, it fell short of all 14 measured coefficients, typically by a third."}}, "run_times": {"this_property": ["r²SCAN single point, 2 runs (12 atoms): 9 s (3×3×3 k-mesh) and 24 s (5×5×5 k-mesh) on 4 vCPUs (AMD EPYC).", "r²SCAN single point with band energies (12 atoms, 3×3×3 k-mesh, bands at 72 k-points): 13 s on 16 vCPUs (AMD EPYC).", "r²SCAN single point with band energies (12 atoms, 3×3×3 k-mesh, bands at 13 k-points): 17 s on 4 vCPUs (AMD EPYC).", "r²SCAN+SOC single point with band energies, 6 runs (12 atoms, 3×3×3 k-mesh): from 21 s (bands at 4 k-points) to 78 s (bands at 70 k-points) on 16 vCPUs (AMD EPYC), summing to 4.6 min.", "Gaussian-process model of a hybrid's correction to the bands, 3 runs: 2 s each on 4 vCPUs (AMD EPYC), summing to 6 s.", "HSE06+SOC single point with band energies, 4 runs (12 atoms, 18 k-points, light settings): from 1.9 min (bands at 6 k-points) to 3.8 min (bands at 9 k-points) on 32 vCPUs (AMD EPYC), summing to 12 min.", "BoltzTraP2, band interpolation and Boltzmann transport (12 atoms, 20 bands, 158 irreducible k-points): 9 s on 4 vCPUs (AMD EPYC).", "BoltzTraP2, band interpolation and search for valleys (12 atoms, 20 bands, 158 irreducible k-points): 4 s on 4 vCPUs (AMD EPYC).", "Together these used 7.6 vCPU-hours."]}}